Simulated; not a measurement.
{"formula": "ScRu2IrC", "space_group": "P4/mmm", "property": "optical response and colour of a metal", "method": {"name": "r²SCAN", "program": "dft", "known_error": "In our tests on 21 metals, its reflectance near 633 nm missed the measured one by 4 percentage points in the median, but by 19 to 28 in copper, TiN and AuAl₂, and in an earlier test by 38 in VN."}, "notes": ["The spectrum is that of independent particles, without local fields or spin–orbit coupling. The free electrons' damping isn't calculated, but taken as 0.1 eV. The transitions between bands are smeared by 0.1 eV, and their lifetimes, which would smooth peaks and dips, are left out.", "A reflectance is a flat surface's at normal incidence, and the colour is that of its mirror reflection in daylight. They and ε are means over polarisations. The film is free-standing and has that mean ε, and the sunlight is AM1.5G. The sphere is far smaller than the wavelength, and a value for a range is a mean over photon energy.", "The lowest plasmon is taken as the first energy at which ε₁ rises through zero with an ε₂ under 2, or under 5 if that zero is sharp. The strongest peak of energy loss can lie far higher. Over 8 eV ε₁ often grazes zero, so the plasmon can be many eV wide, and another zero could have counted. Its energy hasn't been tested against measurement."], "structure": {"cell": {"a": 4.082, "c": 4.029}, "sites": [["Sc", "1a", 0, 0, 0], ["Ru", "2e", 0, 0.5, 0.5], ["Ir", "1c", 0.5, 0.5, 0], ["C", "1d", 0.5, 0.5, 0.5]], "relaxed_in": "r²SCAN", "starting_structure": "a calculated one from the Alexandria database"}, "values": {"unscreened_plasma_energy_of_free_electrons_eV": 4.2, "least_unscreened_plasma_energy_over_polarisations_eV": 3.69, "polarisation_of_plasmon_and_onset": "across c", "lowest_plasmon_eV": 12.28, "interband_onset_eV": null, "reflectance_percent": {"450 nm": 56, "550 nm": 52, "633 nm": 49, "650 nm": 48}, "permittivity_at_633_nm": {"ε1": 21, "ε2": 18}, "interband_ε2": {"0.5 eV": 18, "0.75 eV": 19, "1 eV": 16, "1.25 eV": 11, "1.5 eV": 12, "2 eV": 18, "3 eV": 27, "5 eV": 11}, "colour_CIELAB": {"L*": 77, "a*": -1, "b*": -5, "C*": 5}, "sunlight_absorbed_by_an_opaque_piece_percent": 49, "daylight_through_a_10_nm_film_percent": 17, "width_of_hyperbolic_range_eV": 0.0, "absorption_of_a_small_sphere_in_water_um2_per_um3": {"400 to 700 nm": 6.5, "700 to 1350 nm": 4.5}, "mean_interband_ε2_from_800_to_2500_nm": 15}, "ground_state": {"method": "r²SCAN", "program": "dft", "energy_above_hull_meV_per_atom": 68, "magnetic_order": "none"}, "notes_on_the_results": {"notes": ["The free electrons' plasma energy is 4.20 eV (4.4 across c and 3.7 along c). The plasmon is given for light polarised across c, where the crystal conducts best. That polarisation's ε₁ first rises through zero at 0.97 eV, but with an ε₂ of 17 that is too damped to count as a plasmon. The lowest zero that is sharp, or has little loss, is the plasmon at 12.28 eV.", "Up to 8 eV, the mean ε₂ of the transitions between bands has local peaks of 31 at 2.8 eV and 28 at 3.5 eV. For light polarised across c, the ε₂ of the transitions between bands is already over 1 at 0.3 eV, the lowest energy that is looked at, so no onset is given. A clear window, in which it stays under 1 just above the plasmon, is looked for only where the plasmon lies under 5 eV.", "At 633 nm, depending on the polarisation, it reflects 50% across c and 46% along c, a contrast of 3 points by the unrounded values.", "Between 0.5 and 5 eV, a small sphere of it in water absorbs with its most prominent peak at 1.13 eV, where its cross-section for each volume is 5.8 μm² per μm³ and ε is 5.3 + 14i for the polarisation that absorbs most. By 5 eV that cross-section has risen further, to 49. The sphere's plasmon needs ε₁ near −3.5 and a small ε₂.", "From 0.56 eV to 0.97 eV, ε₁ is negative for one polarisation and positive for another, and that is the widest of several such stretches. But to count as hyperbolic it has to be larger in size than ε₂ in both, and no such range is 0.05 eV wide. Within that stretch it comes nearest at 0.69 eV, where ε is −16 + 23i across c and 10 + 25i along c."]}, "run_times": {"this_property": ["r²SCAN single point with independent-particle optics (5 atoms, 864 k-points, 75 bands, k·p interpolation between the k-points): 43 s on 4 vCPUs (Intel Xeon)."]}}